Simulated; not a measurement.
{"formula": "CsDyZnTe3", "space_group": "Cmcm", "property": "relaxed structure and ground state", "method": {"name": "r²SCAN", "program": "VASP 6.6.1", "in_general": "The crystal is relaxed with density functional theory in VASP, a plane-wave PAW code, using r²SCAN, a meta-GGA functional, with spin. DFT starts from a learned potential's guess (PET-MAD or PET-OMat) where that lies near the starting structure, and from the starting structure too where the guess goes far. A few collinear magnetic orders are tried wherever a moment survives, and the relaxation keeps the starting symmetry unless such an order lowers it. All this is at 0 K, for perfectly ordered crystals, without zero-point energy, spin–orbit coupling, a Hubbard U or long-range dispersion forces. VASP gives the energies, forces and stresses, and our own optimiser moves the atoms and the cell, with the stress corrected for the finite cutoff.", "caveats": ["Holding 4f in the core leaves false steps in formation energy. Beyond La's own error against measurement, our sesquioxides in plain r²SCAN are bound too weakly by 0.4 eV for each Pr, 0.2 for Nd and 0.1 for Sm, Gd or Lu, and too strongly by 0.1 for Tb to Er and 0.25 for Tm.", "The steps are smaller in halides and alloys. The energy above competing phases mostly cancels these steps. A frozen 4f shell overstates the lanthanides' contraction. In our r²SCAN tests against measured cells, insulators' volumes were typically 2% too large with Pr or Nd and 1 to 2% too small with Dy to Tm, against 0.5% too large with Y, La or Lu.", "Spin–orbit coupling, which is left out, may narrow this gap. In our tests on 257 tellurides, pooled over methods from PBE and r²SCAN to hybrids and G₀W₀, it took 0.2 eV off the gap in the median, and up to 0.6.", "Our PAW files hold the 4f electrons of Dy in the core, as those of a trivalent ion, so its 4f moments and levels are left out unless a method treats that shell by name."]}, "notes": ["Dy is calculated as trivalent, with its 4f electrons held in the core, so their moment and levels are left out.", "Holding 4f in the core leaves false steps in formation energy. Beyond La's own error against measurement, our sesquioxides in plain r²SCAN are bound too weakly by 0.4 eV for each Pr, 0.2 for Nd and 0.1 for Sm, Gd or Lu, and too strongly by 0.1 for Tb to Er and 0.25 for Tm. The steps are smaller in halides and alloys. The energy above competing phases mostly cancels these steps. A frozen 4f shell overstates the lanthanides' contraction. In our r²SCAN tests against measured cells, insulators' volumes were typically 2% too large with Pr or Nd and 1 to 2% too small with Dy to Tm, against 0.5% too large with Y, La or Lu."], "structure": {"cell": {"a": 4.411, "b": 17.084, "c": 11.697}, "sites": [["Cs", "4c", 0, 0.2548, 0.25], ["Dy", "4a", 0, 0, 0], ["Zn", "4c", 0, 0.5382, 0.25], ["Te", "4c", 0, 0.9419, 0.25], ["Te", "8f", 0, 0.3802, 0.5586]], "relaxed_in": "r²SCAN", "starting_structure": "a measured one from the Crystallography Open Database", "before_relaxation": {"space_group": "Cmcm", "cell": {"a": 4.384, "b": 16.709, "c": 11.619}, "sites": [["Cs", "4c", 0, 0.2558, 0.25], ["Dy", "4a", 0, 0, 0], ["Zn", "4c", 0, 0.5395, 0.25], ["Te", "4c", 0, 0.9411, 0.25], ["Te", "8f", 0, 0.3773, 0.5566]]}}, "values": {"volume_Å3_per_atom": 36.72, "density_g_per_cm3": 5.6, "band_gap_eV": 1.77, "least_direct_gap_eV": 1.77, "magnetic_order_without_4f_moments": "none"}, "measured": ["Measured at 153 K: a = 4.384 Å, b = 16.709 Å and c = 11.619 Å (Yao et al., Inorganic Chemistry, 2004; COD 4312033). The relaxed volume is 3.6% larger. In the measured cell, the relaxed fractional coordinates put every atom within 0.06 Å of its measured place."], "notes_on_the_results": {"notes": ["Relaxed CsDyZnTe₃: space group Cmcm, 12 atoms in the primitive cell, 36.72 Å³ per atom, 5.60 g/cm³", "Neighbours: Cs has 8 Te (2 at 3.88, 4 at 3.90 and 2 at 4.20 Å). Dy has 6 Te at 3.09 Å [DyTe₆ octahedron]. Zn has 4 Te (2 at 2.64 and 2 at 2.75 Å) [ZnTe₄ tetrahedron, angles 107 to 116°]. Te1 has 2 Zn at 2.75 Å (107° apart), 2 Dy at 3.09 Å and 2 Cs at 3.88 Å. Te2 has 1 Zn at 2.64 Å, 2 Dy at 3.09 Å and 3 Cs (2 at 3.90 and 1 at 4.20 Å). The shortest Dy–Zn distance is 3.72 Å.", "Formation energy: −1.319 eV per atom, from bcc Cs (space group Im-3m), hcp Dy (space group P6_3/mmc; taken without spin, though weak 5d moments would lower it by about 20 meV per atom), hcp Zn (space group P6_3/mmc) and trigonal Te (space group P3_121).", "Magnetism: no moments survive from a start with parallel spins. Dy's 4f moment is left out, since its 4f electrons are held in the core.", "Band gap (r²SCAN): 1.77 eV, direct, at Γ. Spin–orbit coupling, which is left out, may narrow this gap. In our tests on 257 tellurides, pooled over methods from PBE and r²SCAN to hybrids and G₀W₀, it took 0.2 eV off the gap in the median, and up to 0.6."]}, "run_times": {"this_calculation": ["VASP, r²SCAN single point (12 atoms, 16 k-points, spin-polarised, light settings): 3.9 min on 4 vCPUs (AMD EPYC).", "The learned potential PET-OMat, finite-difference Hessian to precondition DFT's relaxation, 2 runs (12 atoms): 8 to 10 s each on 4 vCPUs (AMD EPYC).", "VASP, r²SCAN relaxation, 2 runs (12 atoms, 4 steps): 4.2 min (16 k-points) and 7.9 min (81 k-points) on 16 vCPUs.", "VASP, r²SCAN single point with band energies (12 atoms, 24 k-points, bands at 52 k-points): 3.6 min on 16 vCPUs (AMD EPYC).", "Together these used 4.5 vCPU-hours."]}}